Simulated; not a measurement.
{"formula": "Cs2CO3", "space_group": "P2_1/c", "property": "cell", "units": {"volume": "Å³ per atom", "a": "Å", "b": "Å", "c": "Å", "β": "degrees"}, "notes": ["A calculated cell leaves out zero-point and thermal expansion, unless its method names them.", "The starting structure is a calculated one from the Materials Project, with 24 atoms in the primitive cell.", "A method without structure_from relaxed the crystal itself. Its time sums all of its runs on this crystal, with any search of magnetic orders. A method with structure_from starts from that ground state, whose runs its time leaves out, and so does one with relaxed_again_from, which then relaxes the crystal by its own method. Runs on elements and free atoms, which many crystals share, are mostly left out too. Machines differ, so like runs' times can differ severalfold. K-points are counted before symmetry."], "calculated": {"learned potentials": [{"method": "MACE-MPA-0 (a learned potential that was trained on PBE), at its own relaxed structure and not DFT's", "program": "UPET 0.3.1; MACE 0.3.16; ASE 3.30", "calculation": "a look by learned potentials", "values": {"volume": 23.03}, "vCPU_hours": 0.96, "longest_run": "The learned potentials MACE-MPA-0, PET-MAD, PET-OMat and PET-OMATPES, relaxation in each (24 atoms): 2.0 min on 4 vCPUs (AMD EPYC)", "time_is_shared_with": ["PET-MAD", "PET-OMATPES", "PET-OMat"]}, {"method": "PET-MAD (a learned potential that was trained on r²SCAN), at its own relaxed structure and not DFT's", "program": "UPET 0.3.1; MACE 0.3.16; ASE 3.30", "calculation": "a look by learned potentials", "values": {"volume": 21.68}, "vCPU_hours": 0.96, "longest_run": "The learned potentials MACE-MPA-0, PET-MAD, PET-OMat and PET-OMATPES, relaxation in each (24 atoms): 2.0 min on 4 vCPUs (AMD EPYC)", "time_is_shared_with": ["PET-OMATPES", "PET-OMat", "MACE-MPA-0"]}, {"method": "PET-OMat (a learned potential that was trained on PBE), at its own relaxed structure and not DFT's", "program": "UPET 0.3.1; MACE 0.3.16; ASE 3.30", "calculation": "a look by learned potentials", "values": {"volume": 22.7}, "vCPU_hours": 0.96, "longest_run": "The learned potentials MACE-MPA-0, PET-MAD, PET-OMat and PET-OMATPES, relaxation in each (24 atoms): 2.0 min on 4 vCPUs (AMD EPYC)", "time_is_shared_with": ["PET-MAD", "PET-OMATPES", "MACE-MPA-0"]}, {"method": "PET-OMATPES (a learned potential that was trained on r²SCAN), at its own relaxed structure and not DFT's", "program": "UPET 0.3.1; MACE 0.3.16; ASE 3.30", "calculation": "a look by learned potentials", "values": {"volume": 21.05}, "vCPU_hours": 0.96, "longest_run": "The learned potentials MACE-MPA-0, PET-MAD, PET-OMat and PET-OMATPES, relaxation in each (24 atoms): 2.0 min on 4 vCPUs (AMD EPYC)", "time_is_shared_with": ["PET-MAD", "PET-OMat", "MACE-MPA-0"]}], "the local density approximation": [{"method": "LDA", "program": "our DFT code", "values": {"volume": 19.15, "a": 6.002, "b": 10.159, "c": 7.615, "β": 98.12}, "vCPU_hours": 0.32, "longest_run": "Our DFT code, LDA single point (24 atoms, 24 k-points, spin-polarised): 35 s on 4 vCPUs (Intel Xeon)"}], "GGAs": [{"method": "AM05", "program": "VASP 6.6.1", "values": {"volume": 22.11, "a": 6.192, "b": 10.473, "c": 8.199, "β": 93.61}}, {"method": "BLYP", "program": "our DFT code", "values": {"volume": 24.06}, "vCPU_hours": 0.56, "longest_run": "Our DFT code, BLYP single point (24 atoms, 24 k-points, spin-polarised): 45 s on 4 vCPUs (Intel Xeon)", "notes_on_the_results": {"notes": ["Its relaxed structure has space group Pnma."]}}, {"method": "PBE", "program": "VASP 6.6.1", "values": {"volume": 22.79, "a": 6.258, "b": 10.595, "c": 8.265, "β": 93.4}}, {"method": "PBE", "program": "our DFT code", "values": {"volume": 22.71, "a": 6.257, "b": 10.579, "c": 8.254, "β": 94.01}, "vCPU_hours": 0.39, "longest_run": "Our DFT code, PBE single point (24 atoms, 24 k-points, spin-polarised): 43 s on 4 vCPUs (Intel Xeon)"}, {"method": "PBEsol", "program": "our DFT code", "values": {"volume": 20.9, "a": 6.113, "b": 10.316, "c": 7.999, "β": 96.12}, "vCPU_hours": 0.41, "longest_run": "Our DFT code, PBEsol single point (24 atoms, 24 k-points, spin-polarised): 40 s on 4 vCPUs (Intel Xeon)"}, {"method": "PBEsol", "program": "VASP 6.6.1", "values": {"volume": 20.9, "a": 6.113, "b": 10.293, "c": 8.022, "β": 96.27}}, {"method": "revPBE", "program": "our DFT code", "values": {"volume": 24.54}, "vCPU_hours": 0.93, "longest_run": "Our DFT code, revPBE relaxation (24 atoms, 24 k-points, 14 steps): 74 s on 16 vCPUs (Intel Xeon)", "notes_on_the_results": {"notes": ["Its relaxed structure has space group Pnma."]}}, {"method": "RPBE", "program": "our DFT code", "values": {"volume": 24.98, "a": 6.403, "b": 10.908, "c": 8.584, "β": 90.3}, "vCPU_hours": 0.39, "longest_run": "Our DFT code, RPBE single point (24 atoms, 24 k-points, spin-polarised): 35 s on 4 vCPUs (Intel Xeon)", "notes_on_the_results": {"notes": ["Its relaxed structure has space group Pnma, to within 0.1 Å."]}}], "GGAs with dispersion forces": [{"method": "BEEF-vdW", "program": "VASP 6.6.1", "values": {"volume": 22.95, "a": 6.276, "b": 10.365, "c": 8.521, "β": 96.34}}, {"method": "optB86b-vdW", "program": "VASP 6.6.1", "values": {"volume": 20.56, "a": 6.075, "b": 10.115, "c": 8.105, "β": 97.84}}, {"method": "optB88-vdW", "program": "VASP 6.6.1", "values": {"volume": 20.72, "a": 6.151, "b": 10.355, "c": 7.88, "β": 97.77}}, {"method": "PBE+D3", "program": "our DFT code", "values": {"volume": 21.53, "a": 6.194, "b": 10.451, "c": 8.031, "β": 96.39}, "vCPU_hours": 0.29, "longest_run": "Our DFT code, PBE+D3 single point (24 atoms, 24 k-points, spin-polarised): 43 s on 4 vCPUs (Intel Xeon)"}, {"method": "rev-vdW-DF2", "program": "VASP 6.6.1", "values": {"volume": 20.73, "a": 6.096, "b": 10.129, "c": 8.129, "β": 97.62}}, {"method": "revPBE+D3", "program": "our DFT code", "values": {"volume": 22.38, "a": 6.263, "b": 10.562, "c": 8.163, "β": 95.94}, "vCPU_hours": 0.38, "longest_run": "Our DFT code, revPBE+D3 single point (24 atoms, 24 k-points, spin-polarised): 46 s on 4 vCPUs (Intel Xeon)"}, {"method": "rVV10", "program": "VASP 6.6.1", "values": {"volume": 20.71, "a": 6.177, "b": 10.481, "c": 7.748, "β": 97.69}}, {"method": "vdW-DF-cx", "program": "VASP 6.6.1", "caution": "Some of these results are doubtful; see the notes after them.", "values": {"volume": 20.61, "a": 6.051, "b": 10.053, "c": 8.206, "β": 97.78}, "notes_on_the_results": {"notes": ["Its relaxation moved far from the starting structure, so its bonding may differ from the real crystal's."]}}, {"method": "vdW-DF2", "program": "VASP 6.6.1", "values": {"volume": 22.34, "a": 6.31, "b": 10.679, "c": 8.007, "β": 96.42}}, {"method": "vdW-DF3-opt2", "program": "VASP 6.6.1", "values": {"volume": 20.44, "a": 6.091, "b": 10.152, "c": 8.009, "β": 97.81}}], "meta-GGAs": [{"method": "LAK", "program": "VASP 6.6.1", "values": {"volume": 21.18, "a": 6.186, "b": 10.441, "c": 7.927, "β": 96.95}}, {"method": "MS2", "program": "VASP 6.6.1", "values": {"volume": 21.51, "a": 6.161, "b": 10.307, "c": 8.178, "β": 96.15}}, {"method": "revTPSS", "program": "VASP 6.6.1", "values": {"volume": 22.06, "a": 6.192, "b": 10.463, "c": 8.205, "β": 95.05}}, {"method": "r²SCAN", "program": "our DFT code", "values": {"volume": 21.17, "a": 6.105, "b": 10.106, "c": 8.301, "β": 97.15}, "vCPU_hours": 0.41, "longest_run": "Our DFT code, r²SCAN relaxation (24 atoms, 24 k-points, 9 steps): 16 s on 16 vCPUs (AMD EPYC)"}, {"method": "r²SCAN", "program": "VASP 6.6.1", "values": {"volume": 21.23, "a": 6.108, "b": 10.11, "c": 8.315, "β": 97.11}}, {"method": "r²SCAN", "program": "ABINIT 10.8.3", "values": {"volume": 21.63, "a": 6.174, "b": 10.31, "c": 8.211, "β": 96.61}}, {"method": "r²SCAN+D3", "program": "our DFT code", "values": {"volume": 20.71, "a": 6.074, "b": 10.092, "c": 8.178, "β": 97.52}, "vCPU_hours": 0.59, "longest_run": "Our DFT code, r²SCAN+D3 relaxation (24 atoms, 24 k-points, 9 steps): 35 s on 16 vCPUs (Intel Xeon)"}, {"method": "r²SCAN+D4", "program": "our DFT code", "values": {"volume": 20.87, "a": 6.085, "b": 10.094, "c": 8.224, "β": 97.38}, "vCPU_hours": 0.43, "longest_run": "Our DFT code, r²SCAN+D4 relaxation (24 atoms, 12 k-points, 8 steps): 22 s on 16 vCPUs (Intel Xeon)"}, {"method": "r²SCAN+rVV10", "program": "our DFT code", "caution": "Some of these results are doubtful; see the notes after them.", "values": {"volume": 20.27, "a": 6.042, "b": 10.082, "c": 8.063, "β": 97.84}, "vCPU_hours": 0.37, "longest_run": "Our DFT code, r²SCAN+rVV10 single point with band energies (24 atoms, 24 k-points, bands at 75 k-points): 20 s on 16 vCPUs (AMD EPYC)", "notes_on_the_results": {"notes": ["Its relaxation moved far from the starting structure, so its bonding may differ from the real crystal's."]}}, {"method": "SCAN", "program": "VASP 6.6.1", "values": {"volume": 20.94, "a": 6.111, "b": 10.17, "c": 8.155, "β": 97.33}}], "hybrid functionals": [{"method": "B3LYP", "program": "our DFT code", "caution": "Some of these results are doubtful; see the notes after them.", "values": {"volume": 23.13, "a": 6.282, "b": 10.654, "c": 8.302, "β": 92.46}, "vCPU_hours": 1.2, "longest_run": "Our DFT code, B3LYP relaxation (24 atoms, 8 k-points, 9 steps): 2.2 min on 16 vCPUs (Intel Xeon)", "notes_on_the_results": {"notes": ["Its relaxation moved far from the starting structure, so its bonding may differ from the real crystal's."]}}, {"method": "HSE06", "program": "our DFT code", "values": {"volume": 22.12, "a": 6.198, "b": 10.478, "c": 8.199, "β": 94.51}, "vCPU_hours": 0.81, "longest_run": "Our DFT code, HSE06 relaxation (24 atoms, 8 k-points, 10 steps): 65 s on 16 vCPUs (AMD EPYC)"}, {"method": "HSE06", "program": "VASP 6.6.1", "values": {"volume": 21.88, "a": 6.155, "b": 10.109, "c": 8.49, "β": 96.23}}, {"method": "HSE06+D3", "program": "our DFT code", "values": {"volume": 20.42, "a": 6.117, "b": 10.352, "c": 7.804, "β": 97.36}, "vCPU_hours": 0.96, "longest_run": "Our DFT code, HSE06+D3 relaxation (24 atoms, 8 k-points, 9 steps): 73 s on 16 vCPUs (AMD EPYC)"}, {"method": "HSEsol", "program": "our DFT code", "values": {"volume": 20.51, "a": 6.033, "b": 9.967, "c": 8.246, "β": 97.03}, "vCPU_hours": 2.8, "longest_run": "Our DFT code, HSEsol relaxation (24 atoms, 8 k-points, 6 steps): 6.2 min on 16 vCPUs (AMD EPYC)"}, {"method": "PBE0", "program": "our DFT code", "values": {"volume": 22.04, "a": 6.193, "b": 10.469, "c": 8.185, "β": 94.6}, "vCPU_hours": 1.4, "longest_run": "Our DFT code, PBE0 relaxation (24 atoms, 8 k-points, 11 steps): 2.5 min on 16 vCPUs (Intel Xeon)"}, {"method": "r²SCAN0", "program": "our DFT code", "values": {"volume": 20.97, "a": 6.081, "b": 10.056, "c": 8.292, "β": 97.07}, "vCPU_hours": 0.96, "longest_run": "Our DFT code, r²SCAN0 relaxation (24 atoms, 8 k-points, 5 steps): 53 s on 16 vCPUs (AMD EPYC)"}, {"method": "r²SCANh", "program": "our DFT code", "values": {"volume": 21.1, "a": 6.096, "b": 10.086, "c": 8.3, "β": 97.1}, "vCPU_hours": 0.97, "longest_run": "Our DFT code, r²SCANh single point with band energies (24 atoms, 12 k-points, bands at 2 k-points): 61 s on 16 vCPUs (Intel Xeon)"}]}, "without_a_value": [{"methods": ["r²SCAN-L in VASP"], "why": "Our set-up doesn't run it."}, {"methods": ["OFR2 in VASP"], "why": "Our set-up doesn't run it."}]}